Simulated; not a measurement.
{"formula": "V2Rh9Ir", "space_group": "P4/mmm", "property": "electric field gradients and quadrupole couplings", "method": {"name": "r²SCAN", "program": "dft", "known_error": "In our tests on 74 crystals, 83 quadrupole couplings of various elements lay typically 10% from the measured ones, and within 25% four times in five, though small ones can be far off."}, "notes": ["Spin–orbit coupling is left out, which can move the gradients at and beside Ir. In our tests it moved some heavy elements' by next to nothing, and Bi's in Bi₂Se₃ by over half."], "caution": "Some of these results are doubtful; see the notes after them.", "structure": {"cell": {"a": 3.785, "c": 11.377}, "sites": [["V", "2g", 0, 0, 0.335], ["Rh", "1c", 0.5, 0.5, 0], ["Rh", "2e", 0, 0.5, 0.5], ["Rh", "2h", 0.5, 0.5, 0.3346], ["Rh", "4i", 0, 0.5, 0.1703], ["Ir", "1a", 0, 0, 0]], "relaxed_in": "r²SCAN", "starting_structure": "a calculated one from the Alexandria database"}, "values": {"sites": null}, "ground_state": {"method": "r²SCAN", "program": "dft", "energy_above_hull_meV_per_atom": 42, "magnetic_order": "none"}, "notes_on_the_results": {"notes": ["The gradients are for atoms at rest. Vzz is the tensor's principal value of largest size, in 10²¹ V/m², and η its asymmetry. C_Q is the size of eQVzz/h, for ¹⁹¹Ir, which has spin 3/2 and Q = +816 mb (Stone, IAEA, INDC(NDS)-0833, 2021). A site's number counts its element's sites in the structure's order. None is given as a value, since a gradient at Ir didn't settle.", "The gradient at Ir didn't settle, since its Vzz of about +0.33 changes by 0.26 on a coarser mesh of k-points.", "Vzz at other sites: V −0.66, Rh1 +1.14, Rh2 −2.90, Rh3 −3.30, Rh4 −0.45.", "At another element's site that isn't called unsure, a coarser mesh of k-points may change the gradient by up to a quarter, or by 0.04 × 10²¹ V/m² where it is small."]}, "run_times": {"this_property": ["r²SCAN single point with electric field gradients (12 atoms, 1,152 k-points, 800 eV cutoff): 50 s on 16 vCPUs (AMD EPYC).", "r²SCAN single point with electric field gradients (12 atoms, 486 k-points, 800 eV cutoff): 2.1 min on 4 vCPUs (Intel Xeon).", "Together these used 22 vCPU-minutes."]}}